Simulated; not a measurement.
{"formula": "KGaPo2", "space_group": "I4/mcm", "property": "orbital make-up of the electronic states", "method": {"name": "r²SCAN+rVV10, with Löwdin's projections of the states", "program": "our DFT code", "known_error": "In our tests on 61 crystals, our DFT code and VASP agreed within 0.05 eV on a centre and 1 point on a share nine times in ten, but another choice of orbitals often changes a share by 10 to 60% of itself, and typically moves a centre by 0.1 eV, or by 0.3 for an early metal's d and 0.7 for a metal's p."}, "notes": ["Our DFT code projects the states on free atoms' orbitals, made orthogonal by Löwdin's method, and our own script averages over energy, so counts and shares are approximate.", "A shell's centre is the mean energy of the middle 80% of its filled states, over all its element's atoms, and its marks are the means around their 10% and 90% points. Its count includes its share of the bonds, so a formally empty shell has one too.", "Energies are from the valence-band top, and states are counted down to −17 eV. A shell may have gaps between its marks, so its centre is a mean and needn't be a level. Weight in a distant band can pull a mark far out, and the centre too.", "The shares of the highest filled and the lowest empty state are means over any states that are degenerate with them. Those within 0.3 eV can differ, since a flatter band nearby can outweigh that state.", "The rest of the states lies in shells that aren't named, such as most elements' outer s, or in no orbital, as between the atoms. Most metals' empty p shells aren't projected on, so their neighbours' counts and shares take in part of that weight.", "These states are calculated without spin–orbit coupling, which would split Po 6p, and could mix or swap the make-up of the band edges.", "The remaining notes are on the crystal's structure and ground state.", "Nearly all the compounds of Po from which the hull is built are copies of like elements' compounds, so a missing competing phase is likelier than usual.", "Without spin–orbit coupling, the gap in r²SCAN+rVV10 of a compound of Pb, Bi or Po can be far wider than the real one, as it is in PbTe and Bi₂Te₃.", "With spin–orbit coupling a gap in r²SCAN+rVV10 is usually too narrow, so it needn't be nearer the real one than the gap without."], "structure": {"cell": {"a": 8.704, "c": 7.127}, "sites": [["K", "4a", 0, 0, 0.25], ["Ga", "4b", 0, 0.5, 0.25], ["Po", "8h", 0.1705, 0.6705, 0]], "relaxed_in": "r²SCAN+rVV10", "starting_structure": "a guess, made by putting other elements into another crystal's structure, with its cell estimated from like compounds, by learned potentials and a fit to DFT's volumes"}, "values": {"filled_shells": {"K 3p": {"electrons_per_atom": 6.0, "centre_eV": -14.27, "lower_mark_eV": -14.5, "upper_mark_eV": -14.2}, "Ga 4s": {"electrons_per_atom": 1.2, "centre_eV": -5.98, "lower_mark_eV": -10.4, "upper_mark_eV": -4.4}, "Ga 4p": {"electrons_per_atom": 1.8, "centre_eV": -4.01, "lower_mark_eV": -12.4, "upper_mark_eV": -1.1}, "Po 6p": {"electrons_per_atom": 4.5, "centre_eV": -1.72, "lower_mark_eV": -4.5, "upper_mark_eV": -0.5}}, "shares_within_0.3_eV_of_the_valence_band_top_percent": {"Po 6p": 94, "Ga 4p": 4, "the rest": 2}, "shares_within_0.3_eV_of_the_conduction_band_bottom_percent": {"Po 6p": 47, "Ga 4s": 42, "Ga 4p": 2, "the rest": 9}, "shares_of_the_highest_filled_state_percent": {"Po 6p": 97, "Ga 4p": 2, "the rest": 2}, "shares_of_the_lowest_empty_state_percent": {"Po 6p": 46, "Ga 4s": 45, "the rest": 9}}, "ground_state": {"method": "r²SCAN+rVV10", "program": "our DFT code", "energy_above_hull_meV_per_atom": 0, "magnetic_order": "none"}, "notes_on_the_results": {"notes": ["The highest energy at which K 3p holds most of the states is −14.07 eV, and the next band begins 0.75 eV above that."]}, "run_times": {"this_property": ["Our DFT code, r²SCAN+rVV10 single point with density of states (8 atoms, 6×6×6 k-mesh, 10×10×10 k-mesh for the density of states): 29 s on 16 vCPUs (Intel Xeon)."]}}